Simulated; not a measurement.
{"formula": "AgGeNbO5", "space_group": "C2/c", "property": "effective masses", "method": {"name": "r²SCAN without spin–orbit coupling or phonons, as the bare bands' conductivity masses, averaged over each edge's carriers at 300 K", "program": "The DFT code and BoltzTraP2 26.3.1", "known_error": "We have no test on bands as narrow as its holes', whose masses depend strongly on the functional, and whose real carriers often hop as small polarons, while in our tests the electrons' masses of 12 semiconductors were 8% off HSE06's."}, "notes": ["A carrier's mass is the harmonic mean over directions.", "The distance to the next band is the least at one k-point, among the states within 0.1 eV of the edge.", "Coordinates of k are in the reciprocal axes of the conventional cell.", "The remaining notes are on the crystal's structure and ground state.", "r²SCAN puts Cu's and Ag's filled d levels too high, so such a compound's gap is typically 0.8 to 1.5 eV too narrow, and can close."], "caution": "Some of these results are doubtful; see the notes after them.", "values": {"electron_mass_mₑ": 1.2, "electron_masses_by_direction_mₑ": {"along c": 0.6, "along b": 2.0, "normal to the bc plane": 2.6}, "electron_density_of_states_mass_mₑ": 1.3, "effective_density_of_conduction_states_at_300_K_per_cm3": 3.8e+19, "conduction_bottom_at": "Γ", "distance_to_the_next_conduction_band_eV": 0.28, "hole_mass_mₑ": 5.3, "hole_masses_by_direction_mₑ": {"at 18° from the normal to the bc plane": 3.8, "along b": 6.0, "at 18° from c": 7.2}, "hole_density_of_states_mass_mₑ": 9.8, "effective_density_of_valence_states_at_300_K_per_cm3": 7.7e+20, "valence_top_at": "near k = (0, 0.57, 0)", "distance_to_the_next_valence_band_eV": 0.06}, "structure": {"cell": {"a": 6.872, "b": 9.044, "c": 7.458, "beta": 114.95}, "sites": [["Ag", "4e", 0, 0.3287, 0.25], ["Ge", "4e", 0, 0.6853, 0.25], ["Nb", "4a", 0, 0, 0], ["O", "4e", 0, 0.0629, 0.25], ["O", "8f", 0.0988, 0.2029, 0.6147], ["O", "8f", 0.1987, 0.4327, 0.9109]], "relaxed_in": "r²SCAN", "starting_structure": "a calculated one from the Alexandria database"}, "ground_state": {"method": "r²SCAN", "program": "dft", "energy_above_hull_meV_per_atom": 25, "magnetic_order": "none"}, "notes_on_the_results": {"notes": ["HSE06 puts the valence top near k = (0.34, 0, 0.01), so the holes' masses may differ from these."]}, "run_times": {"this_property": ["r²SCAN single point with band energies, 5 runs (16 atoms, 45 k-points): from 10 s (bands at 88 k-points) to 22 s (bands at 320 k-points) on 16 vCPUs (AMD EPYC), summing to 86 s.", "r²SCAN single point with band energies (16 atoms, 45 k-points, bands at 1 k-point): 9 s on 4 vCPUs (AMD EPYC).", "BoltzTraP2, band interpolation and Boltzmann transport (16 atoms, 6 bands, 603 irreducible k-points): 12 s on 4 vCPUs (AMD EPYC).", "Together these used 24 vCPU-minutes."]}}